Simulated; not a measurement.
{"formula": "Rb4Mg3H10", "space_group": "I4/mmm", "property": "spin–orbit splittings at the band edges", "method": {"name": "r²SCAN with spin–orbit coupling", "program": "dft", "known_error": "In our tests on 11 semiconductors with no atom heavier than tellurium, r²SCAN's split-off energies were typically 5% under the measured ones (in Carrier and Wei, arXiv:cond-mat/0403409), while its gaps are usually too narrow, and its spin splittings have had only one test against measurement (Sakano et al., arXiv:1205.3005)."}, "notes": ["The bands, and so the gap, were made self-consistent with spin–orbit coupling, with no atom moved.", "The crystal has an inversion, which with time reversal keeps every level twofold, so no band's spins are split.", "Coordinates of k are in the reciprocal axes of the conventional cell.", "The remaining notes are on the crystal's structure and ground state.", "The gap in r²SCAN is typically 20 to 30% too narrow, by our tests."], "caution": "The crystal's structure or ground state is in some doubt; see the notes after the results.", "structure": {"cell": {"a": 4.117, "c": 30.527}, "sites": [["Rb", "4e", 0, 0, 0.2991], ["Rb", "4e", 0, 0, 0.4332], ["Mg", "2a", 0, 0, 0], ["Mg", "4e", 0, 0, 0.1341], ["H", "4c", 0, 0.5, 0], ["H", "4e", 0, 0, 0.0669], ["H", "4e", 0, 0, 0.1991], ["H", "8g", 0, 0.5, 0.1341]], "relaxed_in": "r²SCAN", "starting_structure": "a calculated one from the Alexandria database"}, "values": {"r²SCAN_gap_without_the_coupling_eV": 3.43, "r²SCAN_gap_with_the_coupling_eV": 3.43, "valence_top_at": "Γ", "conduction_bottom_at": "near k = (0.5, 0.5, 0.08)", "valence_spin_splitting_meV": 0, "valence_spin_splitting_coefficient_α_eV_Å": 0, "conduction_spin_splitting_meV": 0, "conduction_spin_splitting_coefficient_α_eV_Å": 0}, "ground_state": {"method": "r²SCAN", "program": "dft", "energy_above_hull_meV_per_atom": 6, "magnetic_order": "none"}, "notes_on_the_results": {"notes": ["Without the coupling, neither edge is a threefold level that lies clear of the other bands, so no split-off energy is given.", "The remaining notes are on the crystal's structure and ground state.", "The crystal lies 6 meV per atom above another structure of this formula, one from the Materials Project in space group Cmce."]}, "run_times": {"this_property": ["r²SCAN+SOC single point with band energies (17 atoms, 49 k-points, with a search for the band edges over many further k-points): 13 s on 16 vCPUs (Intel Xeon)."]}}